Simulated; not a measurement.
{"material": "amorphous SiO₂/largely crystalline HfO₂ with an oxide layer of 75% Tb and 25% Ti", "family": "dipole layers between amorphous silica and largely crystalline hafnia", "design": {"dopant": "Ti", "codopant": "Tb", "share": 75}, "added_cations_1e14_per_cm2": {"Tb": 5.44, "Ti": 1.81}, "method": "Learned potentials made this structure. NEP89 quenched the two films, and PET-MAD relaxed them, and then, with every mass set to 25 u, melted the middle of the stack at 5000 K, held it at 3200 K for 4.5 ps, cooled it to 1400 K in 9 ps and then to 100 K, and relaxed it. r²SCAN in our DFT code at 500 eV (PAW, Γ point, dipole correction) then relaxed it for up to 12 steps, towards 0.12 eV/Å. Atoms tagged 0 stayed where the potentials put them, and those tagged 2 moved as one body. The undoped stacks' and crystalline oxides' values were calculated beforehand in our DFT code, with the same PAW files. A threshold shift is the vacuum step of a blank, which is the same stack with a layer of HfO₂, less this stack's. The learned potential is poor for open 4f shells, so it melted Y in place of Tb, and only the DFT relaxation tells the two apart. There Tb is trivalent, with its 4f electrons held in the core, so their levels are left out of the gap.", "check_against_measurements": "This method missed its check: for six elements, differences between mean shifts were 0.32 V off, where 0.25 was allowed and predicting no change gives 0.44. That supports a large change's direction, and not its size. The other quantities are unchecked. No measured shift was compared for Tb. Measured with Ti alone, in other stacks: about +0.25 V for 1 nm of its oxide (Maeng et al., Applied Physics Letters 96, 082905, 2010).", "limits": "There is no silicon channel, gate metal or fixed charge, and the layer was put at the interface by hand. The potentials have no explicit long-range electrostatics. PET-MAD's energies favour large dipoles more than r²SCAN's do, so it probably exaggerates differences between layers. The slab's free faces can set its gap. The melt's height is fixed by an assumed volume for each oxide, which the added thickness mostly repeats.", "note": "This is one small glass. Its step scatters from glass to glass by 0.6 to 1.2 V, depending on the layer, so only the mean of many is a prediction. A state's shares are as our DFT code divides it among the atoms, and another division would give other shares.", "caution": "Some of these results are doubtful; see the notes after them.", "zero_of_the_shifts": "The blank only adds HfO₂ to HfO₂, which should shift nothing, yet its vacuum step lies 0.26 ± 0.05 V from that of the stack with no layer, for an unknown cause. So the zero of these shifts is unsure by about that much, and those from the blank were mostly more negative than the measured ones. This layer's mean shift is negative from the blank and positive from the stack with no layer, so the calculation doesn't show which way it moves a threshold.", "threshold_shift_of_all_cells_V": {"mean": -0.257, "standard_error": 0.068, "cells": 128, "mean_from_the_stack_with_no_layer": 0.008}, "r2SCAN": {"vacuum_step_hafnia_less_silica_eV": -1.775, "slab_gap_eV": 2.182, "highest_filled_state_shares": {"O": 0.94, "Si": 0.06, "Hf": 0.0, "Tb": 0.0, "Ti": 0.0}, "lowest_empty_state_shares": {"O": 0.2, "Si": 0.01, "Hf": 0.02, "Tb": 0.01, "Ti": 0.75}, "threshold_shift_V": 0.085, "largest_force_left_eV_per_angstrom": 0.066, "dopants": {"Tb": {"effective_coordination_number": 5.35, "oxygen_bond_angstrom": 2.302, "share_of_its_oxygens_on_Si": 0.43, "share_of_its_oxygens_on_Hf": 0.63}, "Ti": {"effective_coordination_number": 4.27, "oxygen_bond_angstrom": 1.877, "share_of_its_oxygens_on_Si": 0.3, "share_of_its_oxygens_on_Hf": 0.6}}, "Si_O_Si_bridges": 42, "oxygens_on_one_Si": 12, "O_O_bonds": 0}, "structure_from_the_learned_potentials": {"cell_angstrom": [10.5, 10.5, 29.0], "elements": "O O O O O O O O O Si O O Si Si O Si Si Si O O O O O O O Si O O O O O Si O O O O O O O O O O Si Si Si O Si O O O Si O O O Si Si O O Si Si Si O Si O Si Si O O Si O Si Si O Hf O O O O O O O Hf Hf O O O Hf Hf O Hf O O O Hf Hf O Hf O O O Hf O O O O O O Hf O O O O Hf O O Hf O Hf Hf O O O O Hf O Hf O O O O O Hf O Hf Hf O Hf Hf O Hf O Hf O O O O Tb Tb Ti O O O O Tb O O Ti Tb Tb O O O Tb O O", "tags": "100100010010101110101101110110001101111000110010000000101110111110110000222121121221112121122211111112121211212221111122122112111222221221222122111111111111111111111", "positions_angstrom": [[2.356, 1.469, 10.464], [7.977, 2.748, 6.809], [0.426, 9.484, 7.391], [1.723, 8.66, 11.519], [2.584, 2.646, 5.681], [4.185, 0.449, 6.142], [9.515, 9.741, 5.204], [2.008, 6.383, 9.898], [2.039, 4.202, 7.707], [7.746, 1.691, 8.004], [1.0, 8.949, 14.127], [6.371, 1.012, 7.547], [1.794, 0.512, 9.23], [0.568, 9.525, 5.764], [4.193, 4.386, 13.625], [5.235, 4.713, 9.58], [10.479, 3.662, 12.954], [9.56, 9.828, 8.179], [7.52, 9.106, 11.84], [1.297, 8.131, 5.267], [8.432, 6.101, 10.114], [2.818, 9.739, 9.199], [8.597, 4.931, 5.567], [9.669, 7.48, 11.864], [7.355, 2.014, 9.554], [2.26, 1.81, 12.007], [0.085, 3.268, 6.179], [6.513, 1.71, 11.952], [5.409, 5.634, 10.865], [8.351, 9.051, 7.423], [9.152, 0.88, 8.009], [5.559, 10.349, 6.8], [3.735, 2.004, 12.69], [9.898, 4.837, 11.978], [2.138, 6.81, 7.443], [0.316, 0.117, 9.51], [9.084, 8.993, 9.656], [5.141, 0.368, 10.144], [1.354, 3.128, 12.268], [9.245, 4.48, 8.151], [2.243, 1.184, 7.833], [7.773, 6.522, 7.518], [8.922, 6.051, 11.643], [2.668, 7.448, 10.948], [9.147, 3.828, 6.643], [1.614, 5.299, 5.384], [3.945, 2.852, 14.056], [8.038, 7.598, 5.182], [1.598, 0.23, 5.431], [6.657, 4.666, 8.778], [1.607, 3.85, 6.189], [4.051, 5.562, 8.701], [10.165, 6.702, 6.547], [6.602, 9.758, 5.66], [5.968, 1.82, 10.432], [1.216, 6.734, 6.108], [1.665, 0.55, 12.917], [5.12, 6.733, 13.618], [4.382, 9.616, 9.423], [2.69, 1.112, 6.264], [3.676, 5.934, 13.632], [2.994, 6.57, 12.288], [9.02, 8.906, 11.237], [4.173, 8.236, 10.482], [0.968, 9.578, 12.646], [8.066, 5.465, 8.699], [5.006, 3.117, 10.01], [9.916, 9.969, 12.181], [8.619, 6.443, 6.145], [5.19, 9.317, 8.032], [2.451, 5.576, 8.455], [8.099, 9.102, 5.811], [5.542, 3.963, 22.001], [4.072, 7.463, 23.388], [2.776, 2.216, 23.764], [7.295, 9.58, 15.619], [5.219, 9.213, 23.814], [6.986, 5.695, 20.073], [5.898, 0.986, 17.696], [8.071, 3.964, 21.811], [2.51, 5.968, 14.81], [6.658, 5.713, 22.292], [1.408, 2.216, 22.289], [1.654, 4.082, 18.16], [4.028, 1.692, 19.715], [6.718, 7.426, 18.059], [1.409, 9.215, 22.286], [2.984, 7.634, 19.654], [10.47, 2.213, 23.815], [2.401, 0.434, 19.286], [6.769, 2.094, 20.179], [2.777, 9.218, 23.761], [2.775, 5.719, 23.762], [4.072, 0.463, 23.391], [7.725, 0.571, 16.992], [4.232, 6.18, 19.006], [0.42, 5.78, 18.672], [1.839, 9.926, 17.334], [0.456, 2.531, 16.492], [1.771, 5.794, 20.188], [5.576, 0.476, 19.69], [2.822, 7.465, 21.804], [1.471, 9.19, 20.073], [5.217, 5.712, 23.814], [8.524, 6.668, 14.929], [8.026, 5.716, 23.768], [3.909, 4.295, 16.69], [5.684, 5.621, 17.635], [0.292, 3.966, 22.002], [6.686, 9.264, 20.202], [0.293, 7.465, 22.001], [10.47, 9.215, 23.814], [9.323, 7.464, 23.394], [6.144, 6.559, 15.906], [8.585, 2.287, 17.99], [1.844, 4.249, 16.063], [2.482, 2.717, 14.818], [0.17, 9.034, 18.2], [4.071, 3.962, 23.392], [8.072, 0.465, 21.809], [9.671, 4.22, 19.315], [8.028, 2.216, 23.769], [8.073, 7.464, 21.81], [7.9, 7.951, 16.435], [7.579, 4.764, 17.533], [6.659, 2.215, 22.294], [0.217, 0.564, 18.708], [3.983, 9.511, 19.414], [1.62, 7.407, 18.186], [2.822, 0.465, 21.805], [5.544, 0.465, 22.002], [9.324, 0.463, 23.392], [0.293, 0.465, 21.998], [1.407, 5.716, 22.288], [7.614, 3.782, 19.356], [5.218, 2.214, 23.818], [6.66, 9.214, 22.291], [0.132, 2.543, 18.548], [5.546, 7.464, 22.001], [9.322, 3.964, 23.395], [8.028, 9.217, 23.767], [7.738, 7.606, 19.728], [2.819, 3.965, 21.807], [10.469, 5.715, 23.816], [8.518, 9.484, 18.023], [8.211, 1.563, 15.37], [5.946, 7.438, 11.691], [8.859, 3.634, 15.856], [6.883, 5.861, 14.334], [9.45, 2.472, 13.204], [5.481, 3.679, 18.47], [10.0, 8.243, 16.429], [7.147, 4.208, 14.666], [3.336, 3.935, 19.657], [0.227, 4.431, 14.398], [7.564, 6.109, 12.528], [4.626, 2.53, 17.016], [1.651, 0.77, 15.692], [0.28, 6.938, 14.852], [1.545, 2.256, 20.058], [4.965, 2.238, 15.182], [9.626, 7.324, 19.136], [7.998, 0.893, 13.18], [0.248, 5.484, 16.641], [3.07, 1.681, 17.318]]}, "structure_after_r2SCAN": {"cell_angstrom": [10.5, 10.5, 29.0], "elements": "O O O O O O O O O Si O O Si Si O Si Si Si O O O O O O O Si O O O O O Si O O O O O O O O O O Si Si Si O Si O O O Si O O O Si Si O O Si Si Si O Si O Si Si O O Si O Si Si O Hf O O O O O O O Hf Hf O O O Hf Hf O Hf O O O Hf Hf O Hf O O O Hf O O O O O O Hf O O O O Hf O O Hf O Hf Hf O O O O Hf O Hf O O O O O Hf O Hf Hf O Hf Hf O Hf O Hf O O O O Tb Tb Ti O O O O Tb O O Ti Tb Tb O O O Tb O O", "tags": "100100010010101110101101110110001101111000110010000000101110111110110000222121121221112121122211111112121211212221111122122112111222221221222122111111111111111111111", "positions_angstrom": [[2.436, 1.422, 10.38], [7.977, 2.748, 6.809], [0.426, 9.484, 7.391], [1.823, 8.661, 11.49], [2.584, 2.646, 5.681], [4.185, 0.449, 6.142], [9.515, 9.741, 5.204], [2.011, 6.371, 9.893], [2.039, 4.202, 7.707], [7.746, 1.691, 8.004], [1.179, 9.017, 14.092], [6.371, 1.012, 7.547], [1.802, 0.474, 9.198], [0.568, 9.525, 5.764], [4.415, 4.372, 13.484], [5.235, 4.728, 9.576], [10.635, 3.672, 12.773], [9.56, 9.828, 8.179], [7.673, 9.189, 11.854], [1.297, 8.131, 5.267], [8.504, 6.174, 10.051], [2.816, 9.692, 9.155], [8.597, 4.931, 5.567], [9.785, 7.504, 11.839], [7.352, 2.029, 9.545], [2.397, 1.826, 11.896], [0.085, 3.268, 6.179], [6.521, 1.742, 11.929], [5.44, 5.681, 10.833], [8.351, 9.051, 7.423], [9.152, 0.88, 8.009], [5.559, 10.349, 6.8], [3.897, 2.009, 12.495], [10.048, 4.885, 11.845], [2.138, 6.81, 7.443], [0.322, 0.132, 9.519], [9.136, 8.975, 9.642], [5.141, 0.373, 10.136], [1.514, 3.163, 12.093], [9.245, 4.48, 8.151], [2.243, 1.184, 7.833], [7.773, 6.522, 7.518], [9.044, 6.082, 11.556], [2.734, 7.428, 10.909], [9.147, 3.828, 6.643], [1.614, 5.299, 5.384], [4.17, 2.819, 13.868], [8.038, 7.598, 5.182], [1.598, 0.23, 5.431], [6.657, 4.666, 8.778], [1.607, 3.85, 6.189], [4.051, 5.562, 8.701], [10.165, 6.702, 6.547], [6.602, 9.758, 5.66], [5.961, 1.839, 10.421], [1.216, 6.734, 6.108], [1.818, 0.584, 12.85], [5.238, 6.762, 13.494], [4.381, 9.624, 9.409], [2.69, 1.112, 6.264], [3.841, 5.905, 13.514], [3.032, 6.529, 12.24], [9.152, 8.94, 11.224], [4.215, 8.233, 10.451], [1.115, 9.612, 12.599], [8.066, 5.465, 8.699], [5.0, 3.136, 10.005], [10.067, 9.99, 12.148], [8.619, 6.443, 6.145], [5.19, 9.317, 8.032], [2.451, 5.576, 8.455], [8.099, 9.102, 5.811], [5.752, 3.82, 21.758], [4.283, 7.321, 23.145], [2.987, 2.074, 23.52], [7.49, 9.461, 15.424], [5.429, 9.071, 23.571], [7.188, 5.56, 19.828], [6.115, 0.845, 17.473], [8.282, 3.822, 21.568], [2.715, 5.895, 14.725], [6.869, 5.571, 22.048], [1.618, 2.074, 22.045], [1.847, 3.964, 17.941], [4.233, 1.545, 19.484], [6.926, 7.287, 17.841], [1.62, 9.073, 22.043], [3.182, 7.492, 19.414], [10.68, 2.071, 23.572], [2.61, 0.287, 19.031], [6.972, 1.948, 19.948], [2.988, 9.076, 23.518], [2.986, 5.577, 23.519], [4.282, 0.321, 23.148], [7.944, 0.449, 16.792], [4.432, 6.045, 18.79], [0.611, 5.655, 18.459], [2.06, 9.797, 17.132], [0.663, 2.411, 16.266], [1.977, 5.663, 19.956], [5.774, 0.333, 19.46], [3.032, 7.323, 21.56], [1.667, 9.053, 19.837], [5.427, 5.57, 23.57], [8.705, 6.482, 14.769], [8.237, 5.574, 23.524], [4.126, 4.168, 16.519], [5.891, 5.484, 17.452], [0.502, 3.823, 21.758], [6.876, 9.121, 19.965], [0.503, 7.323, 21.758], [10.681, 9.072, 23.571], [9.533, 7.322, 23.15], [6.297, 6.429, 15.721], [8.787, 2.156, 17.798], [2.051, 4.161, 15.874], [2.713, 2.667, 14.631], [0.376, 8.902, 17.978], [4.281, 3.82, 23.148], [8.283, 0.322, 21.566], [9.876, 4.093, 19.088], [8.239, 2.074, 23.525], [8.284, 7.321, 21.566], [8.087, 7.826, 16.226], [7.79, 4.635, 17.305], [6.87, 2.073, 22.05], [0.404, 0.431, 18.458], [4.178, 9.368, 19.172], [1.825, 7.271, 17.95], [3.032, 0.323, 21.562], [5.754, 0.323, 21.758], [9.535, 0.321, 23.149], [0.504, 0.322, 21.754], [1.618, 5.574, 22.044], [7.826, 3.635, 19.129], [5.429, 2.071, 23.575], [6.87, 9.072, 22.048], [0.329, 2.409, 18.313], [5.756, 7.321, 21.757], [9.532, 3.822, 23.152], [8.238, 9.075, 23.523], [7.945, 7.481, 19.497], [3.03, 3.823, 21.564], [10.68, 5.573, 23.573], [8.715, 9.344, 17.821], [8.44, 1.464, 15.2], [6.072, 7.51, 11.608], [9.076, 3.582, 15.637], [7.03, 5.734, 14.17], [9.584, 2.507, 13.012], [5.717, 3.531, 18.26], [10.176, 8.101, 16.226], [7.316, 4.072, 14.431], [3.541, 3.785, 19.408], [0.432, 4.384, 14.223], [7.669, 6.113, 12.401], [4.857, 2.404, 16.803], [1.872, 0.655, 15.455], [0.48, 6.853, 14.647], [1.748, 2.116, 19.815], [5.194, 2.16, 14.96], [9.832, 7.196, 18.925], [8.118, 0.908, 13.031], [0.426, 5.379, 16.445], [3.294, 1.566, 17.1]]}, "notes_on_the_results": {"known_limit": "Where our DFT code holds a lanthanide's 4f shell in the core, it uses pslibrary's PAW files with an added f projector. That projector was set by agreement with VASP, so a repeat in VASP isn't wholly independent. "}, "run_times": ["melt and quench of 2 cells with the learned potential PET-MAD, 64 runs (165 atoms): 2,053 to 5,616 s each on 4 vCPUs (AMD EPYC, Intel Xeon).", "r²SCAN relaxation in our DFT code, 128 runs (165 atoms): 130 to 933 s each on 16 vCPUs (AMD EPYC, Intel Xeon).", "HSE06 single point in our DFT code, 4 runs (165 atoms): 661 to 766 s each on 16 vCPUs (AMD EPYC)."]}